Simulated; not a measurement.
{"formula": "Sc2Ti4Cu3N3", "space_group": "C2/c", "property": "electric field gradients and quadrupole couplings", "method": {"name": "r²SCAN", "program": "dft", "known_error": "In our tests on 74 crystals, 83 quadrupole couplings of various elements lay typically 10% from the measured ones, and within 25% four times in five, though small ones can be far off."}, "notes": ["The gradients are for atoms at rest. Vzz is the tensor's principal value of largest size. A coupling is the size of eQVzz/h, for the isotope's tabulated quadrupole moment Q (Stone, IAEA, INDC(NDS)-0833, 2021). A site's number counts its element's sites in the structure's order."], "caution": "Some of these results are doubtful; see the notes after them.", "structure": {"cell": {"a": 9.055, "b": 5.234, "c": 13.451, "beta": 103.18}, "sites": [["Sc", "8f", 0.0438, 0.0821, 0.8875], ["Ti", "8f", 0.1105, 0.4104, 0.0826], ["Ti", "8f", 0.2255, 0.4185, 0.4174], ["Cu", "4e", 0, 0.4314, 0.25], ["Cu", "8f", 0.2413, 0.1565, 0.2503], ["N", "4c", 0.25, 0.25, 0], ["N", "8f", 0.0838, 0.2515, 0.5]], "relaxed_in": "r²SCAN", "starting_structure": "a calculated one from the Open Quantum Materials Database"}, "values": {"sites": {"Sc": {"Vzz_1e21_V_per_m2": 1.53, "asymmetry": 0.23, "isotope": "45Sc", "quadrupole_coupling_size_MHz": 8.12, "highest_NQR_line_MHz": 1.73}, "Ti1": {"Vzz_1e21_V_per_m2": -0.7, "asymmetry": 0.44, "isotope": "49Ti", "quadrupole_coupling_size_MHz": 4.21, "highest_NQR_line_MHz": 0.884}, "Ti2": {"Vzz_1e21_V_per_m2": -0.7, "asymmetry": 0.23, "isotope": "49Ti", "quadrupole_coupling_size_MHz": 4.18, "highest_NQR_line_MHz": 0.89}, "Cu1": {"Vzz_1e21_V_per_m2": 1.46, "asymmetry": 0.65, "Vzz_axis": "along b", "isotope": "63Cu", "quadrupole_coupling_size_MHz": 7.76, "highest_NQR_line_MHz": 4.14}, "Cu2": {"Vzz_1e21_V_per_m2": 1.41, "asymmetry": 0.96, "Vzz_axis": "at 62° to its shortest bond (to Cu)", "isotope": "63Cu", "quadrupole_coupling_size_MHz": 7.49, "highest_NQR_line_MHz": 4.28}, "N1": {"Vzz_1e21_V_per_m2": 1.14, "asymmetry": 0.12, "isotope": "14N", "quadrupole_coupling_size_MHz": 0.562, "highest_NQR_line_MHz": 0.439}, "N2": {"Vzz_1e21_V_per_m2": -0.86, "asymmetry": 0.36, "isotope": "14N", "quadrupole_coupling_size_MHz": 0.425, "highest_NQR_line_MHz": 0.357}}}, "ground_state": {"method": "r²SCAN", "program": "dft", "energy_above_hull_meV_per_atom": 78, "magnetic_order": "none"}, "notes_on_the_results": {"notes": ["At Cu1, a coarser mesh of k-points changes the gradient by 13%.", "At Cu2, a coarser mesh of k-points changes the gradient by 14%.", "By Löwdin's projections, Cu1's d orbitals hold 9.68 electrons, and dxy + dx²−y² − (dxz + dyz)/2 − dz² is −0.04, with z along the axis of Vzz; Cu2's d orbitals hold 9.68 electrons, and dxy + dx²−y² − (dxz + dyz)/2 − dz² is −0.04, with z along the axis of Vzz. These counts move charge from anions to cations, so they compare only between sites with like neighbours, and to about 0.03 electron. A positive imbalance makes Vzz more positive, but uneven p orbitals, which aren't counted, often outweigh it.", "At Sc, Ti1, Ti2, N1 and N2, a coarser mesh of k-points may change the gradient by up to a quarter, or by 0.04 × 10²¹ V/m² where it is small.", "Where the asymmetry is near 1, Vzz's sign and axis say little."]}, "run_times": {"this_property": ["r²SCAN single point with electric field gradients, 2 runs (24 atoms): 19 s (300 k-points) and 1.9 min (576 k-points) on 16 vCPUs.", "r²SCAN single point (24 atoms, 300 k-points): 60 s on 16 vCPUs (Intel Xeon).", "Together these used 51 vCPU-minutes."]}}